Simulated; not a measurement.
{"formula": "CsBr", "space_group": "Pm-3m", "property": "relaxed structure and ground state", "method": {"name": "PBE+D3", "program": "dft", "in_general": "The crystal is relaxed with density functional theory in a plane-wave PAW code, using PBE+D3, with spin. That is PBE, a GGA functional, with the D3(BJ) correction for dispersion forces. DFT starts from a learned potential's guess (PET-MAD or PET-OMat) where that lies near the starting structure, and from the starting structure too where the guess goes far. A few collinear magnetic orders are tried wherever a moment survives, and the relaxation keeps the starting symmetry unless such an order lowers it. All this is at 0 K, for perfectly ordered crystals, without zero-point energy, spin–orbit coupling or a Hubbard U."}, "values": {"volume_Å3_per_atom": 39.85, "density_g_per_cm3": 4.43, "formation_energy_eV_per_atom": -1.833, "band_gap_eV": 4.48, "least_direct_gap_eV": 4.48, "magnetic_order": "none"}, "structure": {"cell": {"a": 4.304}, "sites": [["Cs", "1a", 0, 0, 0], ["Br", "1b", 0.5, 0.5, 0.5]], "relaxed_in": "PBE+D3", "starting_structure": "a measured one from the Crystallography Open Database", "before_relaxation": {"space_group": "Pm-3m", "cell": {"a": 4.286}, "sites": [["Cs", "1a", 0, 0, 0], ["Br", "1b", 0.5, 0.5, 0.5]]}}, "measured": ["Measured at an unlisted temperature: a = 4.286 Å (Wyckoff, Crystal Structures, volume 1, 1963; COD 9008788). That cell is probably in the old kX units, and so may be 0.2% too short. The relaxed volume is 1.3% larger."], "notes_on_the_results": {"notes": ["Relaxed CsBr: space group Pm-3m, 2 atoms in the primitive cell, 39.85 Å³ per atom, 4.43 g/cm³", "Neighbours: Cs has 8 Br at 3.73 Å [CsBr₈ cube]. Br has 8 Cs at 3.73 Å.", "Formation energy: −1.833 eV per atom, from bcc Cs (space group Im-3m) and solid Br₂ (space group Cmce).", "Magnetism: no moments survive from a start with parallel spins.", "Band gap (PBE+D3): 4.48 eV, direct, at Γ. The valence bands are as high at M, to within 0.01 eV."]}, "run_times": {"this_calculation": ["The learned potential PET-MAD, first guess at the structure, which DFT may not use (2 atoms): 14 s on 4 vCPUs (Intel Xeon).", "PBE+D3 single point (2 atoms, 108 k-points, spin-polarised): 1 s on 4 vCPUs (Intel Xeon).", "PBE+D3 relaxation, 2 runs (2 atoms): 2 s (108 k-points, 4 steps) and 2 s (500 k-points, 2 steps) on 4 vCPUs.", "PBE+D3 single point with band energies, 2 runs (2 atoms, 108 k-points): 1 s (bands at 48 k-points) and 1 s (bands at 12 k-points) on 4 vCPUs (AMD EPYC).", "s-dftd3, D3 dispersion energies at several volumes (2 atoms): 1 s on 4 vCPUs (AMD EPYC).", "Together these used 88 vCPU-seconds."]}}